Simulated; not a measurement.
{"fragment": "AlF", "formula": "AlF", "face": "Ru(0001)", "about": "Part of a network of reactions for the thermal atomic layer deposition of Ru on itself. The slab was cut from the crystal at rev-vdW-DF2's lattice (a = 2.711, c = 4.276 Å), and is 6.4 Å thick, with its lowest 50% of atoms held. In rev-vdW-DF2's tests of this slab with Cl, CO and an adatom, a finer k-mesh than the energies' moved an energy of adsorption by up to 0.01 eV (0.5%), a wider cell (where the site was the same) by 0.01 eV (0.6%), and more held layers by 0.07 eV (3.3%), where the percentages are of those energies' mean size.", "method": "Plane-wave PAW DFT. rev-vdW-DF2 made the structures and vibrations, from starts that learned potentials proposed, and r²SCAN+rVV10, optB88-vdW and RPBE are single points on those structures. optB88-vdW is close kin to rev-vdW-DF2, so their agreement shows little, and RPBE has no dispersion, so it binds large fragments too weakly. A star marks what is adsorbed. Each fragment is alone in its cell on a clean face, where a film that grows is crowded and rough. Energies are electronic, with no zero-point energy unless they say so. The slab is Ru64, with its lowest 32 atoms held, in a cell of 1.02 nm² by 22.5 Å, with a dipole correction. Its k-mesh is 2×2 shifted for structures and 3×3 shifted for energies, which are extrapolated from a Gaussian smearing of 0.2 eV. Each energy had a search for lower electronic states. rev-vdW-DF2's also tested for a magnet, and the other methods have spin only where it found one. Free molecules and solids were relaxed in rev-vdW-DF2 too, in cells and meshes of their own, and each method has one cutoff for them and the slab. Atoms count as bonded within 1.22 times the sum of their covalent radii plus 0.1 Å, and hollows of different stacking aren't told apart. Wavenumbers are with the slab held still, so by the reduced mass the stretch of a bond to one of its atoms is too low, by up to about half where that atom is much the lighter.", "search": "The learned potential PET-MAD relaxed 40 starts, which were made by docking it at random sites. It then tried 16 changes to the lowest. Another learned potential relaxed 48 more starts. DFT relaxed 3 of the proposed structures.", "known_errors": ["Against 9 binding energies of H, O and small molecules on Ru, Rh and Ir, derived from measurements, the mean absolute error was 0.33 eV (29% of the mean size) in rev-vdW-DF2, 0.49 (43%) in r²SCAN+rVV10, 0.33 (29%) in optB88-vdW and 0.29 (25%) in RPBE. In rev-vdW-DF2, all of them were too strong. RPBE's error is mostly that of NH₃ and two alkanes, which it binds too weakly or not at all. In rev-vdW-DF2, 7 differences between them of over 0.2 eV (0.61 on average) were 25% off, and 100% had the right sign. So rev-vdW-DF2 missed our pass mark (0.2 eV and 25%, with differences under 50% off and 85% right in sign). Trends between faces are barely tested. No measured case had a halogen, a precursor or a large ligand, or was on Mo or a compound.", "In all 26 whole reactions that were checked against tabulated enthalpies (of metal halides, carbonyls and RuO₄), all four methods put the way from the gaseous precursor to the film too far uphill, by a mean 1.6 to 1.9 eV a molecule (47% to 57% of the mean size). Their spread doesn't show this error, and how it's shared among the steps is unknown.", "A random 75 early fragments were searched again, about three times as hard and from another seed. In rev-vdW-DF2 that found a state over 0.1 eV lower (3% of a mean formation energy) in 6 of them, by at most 0.8 eV. The larger ones among them had had about 50 to 65 starts on PET-MAD, where later ones have 112."], "adsorption_energy_eV": {"reaction": "AlF(g) → AlF*", "rev-vdW-DF2": -2.9, "r²SCAN+rVV10": -3.41, "optB88-vdW": -2.84, "RPBE": -2.54, "range": "0.87 eV, 30% of their mean size (0.57 eV without RPBE)", "signs": "agree"}, "formation_energy_eV": {"reaction": "Al(solid) + HF(g) → AlF* + 0.5 H2(g)", "rev-vdW-DF2": -2.85, "r²SCAN+rVV10": -2.96, "optB88-vdW": -2.99, "RPBE": -2.48, "range": "0.51 eV, 18% of their mean size (0.14 eV without RPBE)", "signs": "agree"}, "desorption": {"about": "Whole, by detailed balance with an ideal gas, assuming that every collision sticks with no barrier, on 15 sites a nm². It may react sooner. The adsorbate's atoms vibrate harmonically on a rigid slab, with imaginary modes and those under 50 cm⁻¹ raised to that, which understates the entropy of what is loosely bound.", "°C": [200, 300, 400], "rev-vdW-DF2_zero_point_change_on_adsorbing_eV": 0.04, "free_energy_of_adsorption_at_10_Pa_eV": {"rev-vdW-DF2": [-1.76, -1.53, -1.31], "r²SCAN+rVV10": [-2.27, -2.04, -1.82], "optB88-vdW": [-1.69, -1.46, -1.24], "RPBE": [-1.39, -1.17, -0.94]}, "log10_rate_constant_per_s": {"rev-vdW-DF2": [-14.6, -9.4, -5.8], "r²SCAN+rVV10": [-20.1, -13.9, -9.6], "optB88-vdW": [-13.9, -8.8, -5.3], "RPBE": [-10.8, -6.2, -3.0], "range": [9.3, 7.7, 6.6], "range_without_RPBE": [6.2, 5.1, 4.3]}}, "in_rev-vdW-DF2": {"bonded": "Al to 3 Ru", "bonds_to_the_slab_Å": {"Al1–Ru(s)": [2.55, 2.55, 2.55]}, "own_bonds_Å": {"Al1–F2": 1.66}, "bader_charge_e": 0.93, "bader_charges_e": {"Al1": 1.8, "F2": -0.88}, "work_function_eV": {"clean": 5.3, "with_it": 5.75}, "d_band_centre_of_the_bonded_atoms_when_clean_eV": -1.46, "largest_move_of_a_slab_atom_Å": 0.05, "wavenumbers_cm-1": "73 73 134 134 231 828", "poses_and_their_eV_above_it_on_the_structures_mesh": [["Al to 3 Ru", 0.0], ["Al to 3 Ru", 0.03]], "structure_Å": "Al1 0.00 0.00 1.99; F2 0.00 0.00 3.64; Ru(s) 1.40 -0.81 0.02; Ru(s) 0.00 1.62 0.02; Ru(s) -1.40 -0.81 0.02"}, "run_times": ["a search for a fragment's poses with the learned potential PET-MAD (66 atoms): 135 s on 16 vCPUs (Intel Xeon).", "relaxations with a learned potential, and not DFT (66 atoms): 6 s on one shared H100.", "rev-vdW-DF2 relaxation of a slab, 4 runs (64 to 66 atoms): 29 to 220 s each on 16 vCPUs (AMD EPYC, Intel Xeon).", "rev-vdW-DF2 single point on a slab, with a search for lower electronic states, 3 runs (64 to 66 atoms): 16 to 389 s each on 16 vCPUs (AMD EPYC, Intel Xeon).", "r²SCAN+rVV10 single point on a slab, with a search for lower electronic states, 2 runs (64 to 66 atoms): 130 to 226 s each on 16 vCPUs (AMD EPYC, Intel Xeon).", "optB88-vdW single point on a slab, with a search for lower electronic states, 2 runs (64 to 66 atoms): 32 to 145 s each on 16 vCPUs (AMD EPYC, Intel Xeon).", "RPBE single point on a slab, with a search for lower electronic states, 2 runs (64 to 66 atoms): 24 to 48 s each on 16 vCPUs (AMD EPYC, Intel Xeon).", "rev-vdW-DF2 force constants of an adsorbate by finite differences in the DFT code (66 atoms): 113 s on 16 vCPUs (AMD EPYC)."]}